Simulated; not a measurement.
{"formula": "Ni(BF4)2", "space_group": "C2/c", "property": "band gap", "method": {"name": "HSE06, without phonons or spin–orbit coupling", "program": "dft", "known_error": "In our tests on 44 magnetic insulators of 3d metals, HSE06 missed the measured gap, mostly an edge of absorption, by 0.7 eV on average, and was usually too wide."}, "notes": ["The least direct gap is taken within one spin.", "HSE06's band edges were sought on its k-mesh, at points where the ground state's bands lie at or near their edges, and where its own levels pointed to a narrower gap. So a place that symmetry doesn't fix is usually taken from those bands, and is only rough.", "Excitations within a partly filled d shell can absorb light far below this gap.", "Coordinates of k are in the reciprocal axes of the conventional cell.", "The remaining notes are on the crystal's structure and ground state.", "r²SCAN+U+rVV10 can choose the wrong magnetic order, or give one to a crystal that really has none."], "caution": "The crystal's structure or ground state is in some doubt; see the notes after the results.", "structure": {"cell": {"a": 11.914, "b": 6.277, "c": 8.919, "beta": 130.27}, "sites": [["Ni", "4e", 0, 0.0021, 0.25], ["B", "8f", 0.0944, 0.2526, 0.543], ["F", "8f", 0.051, 0.2352, 0.1449], ["F", "8f", 0.0852, 0.2235, 0.6928], ["F", "8f", 0.1658, 0.0712, 0.5392], ["F", "8f", 0.1591, 0.4375, 0.5639]], "relaxed_in": "r²SCAN+U+rVV10 (U = 2.4 eV on Ni)", "starting_structure": "a calculated one from the Alexandria database"}, "values": {"band_gap_eV": 6.46, "gap_type": "indirect, but nearly direct", "valence_top_at": "near k = (0.67, 0, −0.67)", "conduction_bottom_at": "Γ", "least_direct_gap_eV": 6.48, "least_direct_gap_at": "near k = (0.43, 0, −0.42)", "sizes_of_the_largest_moments_within_atomic_spheres_μB": {"Ni": 1.77}}, "ground_state": {"method": "r²SCAN+U+rVV10", "program": "dft", "energy_above_hull_meV_per_atom": 18, "band_gap_eV": 5.3, "magnetic_order": "ferromagnetic", "kind_of_order_is_decided_in_this_method": false}, "notes_on_the_results": {"notes": ["Both edges belong to the minority spin.", "The remaining notes are on the crystal's structure and ground state.", "The magnetic order is undecided, since the lowest states are too close to rank with confidence.", "The gap depends on the order: in r²SCAN+U+rVV10 and on the same k-points, another state, with opposed spins and no net moment, has a gap that is 0.08 eV wider."]}, "run_times": {"this_property": ["HSE06 single point with band energies (22 atoms, 3×3×3 k-mesh, bands at 7 k-points, spin-polarised): 41 s on 16 vCPUs (AMD EPYC)."]}}